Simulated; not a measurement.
{"subject": "A step of wet etching: the Si–O bond of Si(OH)₃–OSi(OH)₃, attacked in water by HF, with 1 further water molecule", "context": "The cluster is a free molecule that stands for one site of SiO₂, with no lattice to hold it. The etchant is met in dilute HF. Clusters and etchants are crossed systematically, so this needn't be a workable etch, and one step's rate isn't a film's etch rate.", "cluster_smiles": "O[Si](O)(O)[O:2][Si:1](O)(O)O", "etchant_smiles": "[FH:3]", "numbered_atoms": "1 is the centre, 2 leaves it, and 3 or an atom like it attacks. Protons on N, O, S and halogens are free to move, so the names are of the starting forms.", "total_charge": 0, "method": {"search": "A learned potential (OrbMol-v2), with a correction for the solvent that we fitted to DFT, searched at random for the complexes, intermediates and saddles, with protons passing directly or by way of the other molecules. It kept only paths on which the named etchant breaks the named bond, though a water may bind the centre too, and which leave the cluster's other bonds whole. So an attack by another of the molecules, on another bond or on a capping group may be faster. Most of that search ran on a quicker network that we taught to copy the potential, which then refined the lowest. All structures are closed shells, so no path by way of radicals, or of the solid's own electrons and holes, was searched.", "structures_and_vibrations": "B3LYP-D4 in PySCF, in a C-PCM continuum of water with SMD's radii (but at least 2 Å for metals), then converged the lowest candidates, followed each saddle downhill to both its ends by relaxations in short steps, and gave the vibrations, by differences of its forces. Its basis is def2-SVP on H to F, and def2-TZVP on heavier atoms without the main groups' f functions, with diffuse functions on N, chalcogens and halogens. Every structure, vibration and energy here is from DFT or beyond. ", "energies": "Final energies are single points by PySCF, in the def2-TZVPD basis with density fitting, in SMD's continuum of water at 25 °C, with SMD18's radii for Br and I and at least 2 Å for each metal. Elements past Kr have def2's scalar-relativistic core potentials, and there is no other relativity, no spin–orbit coupling and no counterpoise correction. The second continuum is C-PCM, with 1.2 times the van der Waals radii (1.32 Å for H, and at least 2.4 Å for metals) and no surface tensions. The values in a vacuum are on the same structures. There most ions with two or more negative charges don't bind their last electrons, which only the basis holds in. CCSD(T) is a composite estimate of its basis limit in a vacuum, with ωB97M-V's solvation energy added: Hartree–Fock in quadruple zeta, MP2's correlation extrapolated from triple and quadruple zeta (both by PySCF), and Psi4's DLPNO-CCSD(T) less its local MP2 in triple zeta, with its normal cut-offs, but for a tight one on pairs and looser ones on triples. The bases are jun-cc-pV(n+d)Z for H, B to F and Al to Cl, cc-pwCVnZ for the d block, and aug-cc-pwCVnZ less its highest diffuse shell for the heavier p block, with core potentials from Cu on. The d block's outer cores and the heavier p block's d shells are correlated, and other cores are frozen. On 14 small reactions of ours, the local approximation was 0.014 eV (0.6% of their mean size) from canonical CCSD(T) on average, and at most 0.04 eV (3%), and bound every complex a little too weakly.", "charges_and_bond_orders": "Charges, Wiberg's bond orders (both in intrinsic atomic orbitals) and frontier levels are ωB97M-V's in SMD. Atoms are numbered by their lines in that point's own structure, and angles are in degrees.", "free_energies": "A free energy adds to each method's energy the zero-point and thermal terms of a rigid rotor and harmonic oscillator, with Grimme's free-rotor entropy for soft modes, at 1 mol/L. Each state is the lowest arrangement that was found for it, with no symmetry number or entropy of conformers, so values are for one bond. Changes of conformer and of hydrogen bonds, the moves of protons away from an intermediate's centre or within the reactants' and products' complexes, and a metal's uptake of water are all taken to be fast.", "barriers_and_rates": "The barrier is the largest rise in free energy along the path, from the separate reactants, their complex, or any intermediate that is reached before that rise's top. B3LYP-D4, with estimated thermal terms, judges which minima off the path are so reached. But where such a minimum seemed deep enough to raise the barrier, and its way in lay within about 30 kJ/mol of that top, ωB97M-V at 25 °C settles it for all methods. Every method's barrier is along the path that is lowest by ωB97M-V, which needn't be its own lowest. Rates are Eyring's, with no tunnelling or recrossing. The continuum is that of pure water at 25 °C at every temperature, which is a rough stand-in for a hot or concentrated bath, and its own entropy is counted in the energy. Bringing molecules together costs a gas's entropy here, so a barrier from the separate reactants probably grows too fast with temperature, by roughly 15 kJ/mol in 100 K, and these rates give no reliable activation energy."}, "known_errors": "These calculations missed their check against measurements, in every method. On 31 measured rates of molecules in water, ωB97M-V's barriers are 13 kJ/mol (17%) off on average, which is over a hundredfold in rate. It orders 49 of 53 clearly different pairs of molecules' rates rightly, but its differences are about as far off as the measured ones are large. Against 19 etch rates of Si, Ge and their compounds, each taken as one site's barrier, it's 27 kJ/mol (30%) off, and orders only 16 of 21 clear pairs rightly, so it doesn't predict selectivities. Its 22 activation energies are 30 kJ/mol (51%) too low on average. No molecule tested an oxidation, fluoride's attack on Si, or any bond of Si or Ge but Si–O, and nothing tested HfO₂, ZrO₂, a low-k film or any III–V compound but AlN. For Si–O bonds, ωB97M-V's barriers are 13 kJ/mol (19%) too high on average for four methylsiloxanes with H₃O⁺ and OH⁻, but 30 (30%) too low against six etch rates of silica. In our own tests, three new searches in place of the one, with an earlier and less thorough way of following them up, moved 102 barriers by 4 kJ/mol (6%) on average, 13 of them by over 10, and by at most 26. Converging and vibrating the structures again in a triple-zeta basis on every atom moved 21 smaller cases' barriers by 1.2 kJ/mol (1.4%) on average, and by at most 4. The forces leave out the grid's response. Adding it, on a finer grid, moved 34 structures' free energies by 0.3 kJ/mol on average (0.4% of a typical barrier), and by at most 3.", "separate_reactants": {"about": "The zero of every level is the cluster alone at 1 mol/L, and the etchant together with its waters at 1 mol/L, each in the continuum.", "cluster": {"centre": "Si6", "centre's_charge": 1.98, "centre's_neighbours": [{"atoms": "Si6–O5", "group": "O(Si), which leaves", "length_ang": 1.624, "bond_order": 0.7, "charge": -1.03, "hydrogen_bonds_accepted": 0}, {"atoms": "Si6–O7", "group": "OH", "length_ang": 1.631, "bond_order": 0.75, "charge": -0.92, "hydrogen_bonds_accepted": 0, "angle_from_the_leaving_atom": 113}, {"atoms": "Si6–O8", "group": "OH", "length_ang": 1.633, "bond_order": 0.75, "charge": -0.92, "hydrogen_bonds_accepted": 0, "angle_from_the_leaving_atom": 106}, {"atoms": "Si6–O9", "group": "OH", "length_ang": 1.634, "bond_order": 0.76, "charge": -0.92, "hydrogen_bonds_accepted": 0, "angle_from_the_leaving_atom": 110}], "highest_filled_eV": -11.518, "lowest_empty_eV": 0.468}, "etchant_with_its_waters": {"molecules": "HF + H₂O", "highest_filled_eV": -12.33}}, "mechanism": "associative: the centre takes a new group, and the bond breaks afterwards", "lowest_path_found": [{"point": "the reactants' complex", "molecules": "Si₂H₆O₇ + HF + H₂O", "free_energy_at_25_C_kJ_per_mol": {"ωB97M-V": 19.4, "PBE0-D3(BJ)": 14.8, "r²SCAN-D4": 13.4, "LC-ωPBE-D3(BJ)": 22.2, "CCSD(T)": 20.5, "ωB97M-V in C-PCM": 18.9}, "energy_without_thermal_terms_by_ωB97M-V_kJ_per_mol": -33.7, "centre": "Si6", "centre's_charge": 1.96, "centre's_neighbours": [{"atoms": "Si6–O5", "group": "O(Si), which leaves", "length_ang": 1.633, "bond_order": 0.69, "charge": -1.03, "hydrogen_bonds_accepted": 0}, {"atoms": "Si6–O7", "group": "OH", "length_ang": 1.627, "bond_order": 0.77, "charge": -0.94, "hydrogen_bonds_accepted": 0, "angle_from_the_leaving_atom": 110}, {"atoms": "Si6–O8", "group": "OH", "length_ang": 1.631, "bond_order": 0.76, "charge": -0.93, "hydrogen_bonds_accepted": 0, "angle_from_the_leaving_atom": 109}, {"atoms": "Si6–O9", "group": "OH", "length_ang": 1.632, "bond_order": 0.75, "charge": -0.92, "hydrogen_bonds_accepted": 0, "angle_from_the_leaving_atom": 112}]}, {"point": "saddle 1", "what": "Between the two ends of its descents, Si6–F10 forms and H18 moves from F10 to O11.", "unstable_mode_per_cm": "211i", "that_mode_mostly_changes": ["Si6–F10", "F10–H18", "O11–H18"], "free_energy_at_25_C_kJ_per_mol": {"ωB97M-V": 65.9, "PBE0-D3(BJ)": 67.9, "r²SCAN-D4": 57.6, "LC-ωPBE-D3(BJ)": 70.1, "CCSD(T)": 77.7, "ωB97M-V in C-PCM": 72.6}, "energy_without_thermal_terms_by_ωB97M-V_kJ_per_mol": 7.6, "centre": "Si6", "centre's_charge": 1.91, "centre's_neighbours": [{"atoms": "Si6–O5", "group": "O(Si), which leaves", "length_ang": 1.662, "bond_order": 0.65, "charge": -1.03, "hydrogen_bonds_accepted": 0}, {"atoms": "Si6–O7", "group": "OH", "length_ang": 1.656, "bond_order": 0.72, "charge": -0.92, "hydrogen_bonds_accepted": 0, "angle_from_the_leaving_atom": 116}, {"atoms": "Si6–O8", "group": "OH", "length_ang": 1.7, "bond_order": 0.64, "charge": -0.93, "hydrogen_bonds_accepted": 1, "angle_from_the_leaving_atom": 99}, {"atoms": "Si6–O9", "group": "OH", "length_ang": 1.646, "bond_order": 0.75, "charge": -0.91, "hydrogen_bonds_accepted": 0, "angle_from_the_leaving_atom": 116}, {"atoms": "Si6–F10", "group": "F", "length_ang": 2.073, "bond_order": 0.26, "charge": -0.58, "hydrogen_bonds_accepted": 1, "angle_from_the_leaving_atom": 83}], "other_changing_bonds": [{"atoms": "F10–H18", "length_ang": 1.238, "bond_order": 0.32}, {"atoms": "O11–H18", "length_ang": 1.128, "bond_order": 0.5}]}, {"point": "intermediate 1", "what": "an adduct", "molecules": "Si₂H₆O₇F⁻ + H₃O⁺", "free_energy_at_25_C_kJ_per_mol": {"ωB97M-V": 37.2, "PBE0-D3(BJ)": 35.4, "r²SCAN-D4": 26.1, "LC-ωPBE-D3(BJ)": 38.7, "CCSD(T)": 44.3, "ωB97M-V in C-PCM": 41.7}, "energy_without_thermal_terms_by_ωB97M-V_kJ_per_mol": -22.6, "centre": "Si6", "centre's_charge": 1.93, "centre's_neighbours": [{"atoms": "Si6–O5", "group": "O(Si), which leaves", "length_ang": 1.737, "bond_order": 0.55, "charge": -1.05, "hydrogen_bonds_accepted": 0}, {"atoms": "Si6–O7", "group": "OH", "length_ang": 1.727, "bond_order": 0.58, "charge": -0.79, "hydrogen_bonds_accepted": 1, "angle_from_the_leaving_atom": 89}, {"atoms": "Si6–O8", "group": "OH", "length_ang": 1.671, "bond_order": 0.71, "charge": -0.92, "hydrogen_bonds_accepted": 0, "angle_from_the_leaving_atom": 93}, {"atoms": "Si6–O9", "group": "OH", "length_ang": 1.684, "bond_order": 0.68, "charge": -0.9, "hydrogen_bonds_accepted": 1, "angle_from_the_leaving_atom": 91}, {"atoms": "Si6–F10", "group": "F", "length_ang": 1.719, "bond_order": 0.49, "charge": -0.66, "hydrogen_bonds_accepted": 0, "angle_from_the_leaving_atom": 176}], "imaginary_modes_counted_as_real_per_cm": ["97i"]}, {"point": "saddle 2", "what": "Between the two ends of its descents, H20 moves from O11 to O9.", "unstable_mode_per_cm": "257i", "that_mode_mostly_changes": ["O9–H20", "O11–H20"], "free_energy_at_25_C_kJ_per_mol": {"ωB97M-V": 37.8, "PBE0-D3(BJ)": 36.3, "r²SCAN-D4": 26.6, "LC-ωPBE-D3(BJ)": 39.5, "CCSD(T)": 45.1, "ωB97M-V in C-PCM": 42.2}, "energy_without_thermal_terms_by_ωB97M-V_kJ_per_mol": -22.1, "centre": "Si6", "centre's_charge": 1.93, "centre's_neighbours": [{"atoms": "Si6–O5", "group": "O(Si), which leaves", "length_ang": 1.721, "bond_order": 0.56, "charge": -1.05, "hydrogen_bonds_accepted": 0}, {"atoms": "Si6–O7", "group": "OH", "length_ang": 1.683, "bond_order": 0.68, "charge": -0.89, "hydrogen_bonds_accepted": 1, "angle_from_the_leaving_atom": 92}, {"atoms": "Si6–O8", "group": "OH", "length_ang": 1.669, "bond_order": 0.72, "charge": -0.92, "hydrogen_bonds_accepted": 0, "angle_from_the_leaving_atom": 91}, {"atoms": "Si6–O9", "group": "OH", "length_ang": 1.731, "bond_order": 0.57, "charge": -0.78, "hydrogen_bonds_accepted": 1, "angle_from_the_leaving_atom": 89}, {"atoms": "Si6–F10", "group": "F", "length_ang": 1.736, "bond_order": 0.48, "charge": -0.66, "hydrogen_bonds_accepted": 0, "angle_from_the_leaving_atom": 175}], "other_changing_bonds": [{"atoms": "O9–H20", "length_ang": 1.257, "bond_order": 0.36}, {"atoms": "O11–H20", "length_ang": 1.161, "bond_order": 0.46}]}, {"point": "intermediate 2", "what": "an adduct", "molecules": "Si₂H₇O₇F + H₂O", "free_energy_at_25_C_kJ_per_mol": {"ωB97M-V": 21.4, "PBE0-D3(BJ)": 25.2, "r²SCAN-D4": 17.8, "LC-ωPBE-D3(BJ)": 26.5, "CCSD(T)": 25.3, "ωB97M-V in C-PCM": 23.1}, "energy_without_thermal_terms_by_ωB97M-V_kJ_per_mol": -41.9, "centre": "Si6", "centre's_charge": 1.94, "centre's_neighbours": [{"atoms": "Si6–O5", "group": "O(Si), which leaves", "length_ang": 1.648, "bond_order": 0.66, "charge": -1.03, "hydrogen_bonds_accepted": 0}, {"atoms": "Si6–O7", "group": "OH₂", "length_ang": 1.934, "bond_order": 0.36, "charge": -0.7, "hydrogen_bonds_accepted": 0, "angle_from_the_leaving_atom": 86}, {"atoms": "Si6–O8", "group": "OH", "length_ang": 1.661, "bond_order": 0.72, "charge": -0.92, "hydrogen_bonds_accepted": 0, "angle_from_the_leaving_atom": 118}, {"atoms": "Si6–O9", "group": "OH", "length_ang": 1.657, "bond_order": 0.73, "charge": -0.92, "hydrogen_bonds_accepted": 0, "angle_from_the_leaving_atom": 119}, {"atoms": "Si6–F10", "group": "F", "length_ang": 1.693, "bond_order": 0.52, "charge": -0.64, "hydrogen_bonds_accepted": 0, "angle_from_the_leaving_atom": 95}]}, {"point": "saddle 3", "what": "Between the two ends of its descents, H18 moves from O11 to O5 and H20 moves from O9 to O11.", "unstable_mode_per_cm": "139i", "that_mode_mostly_changes": ["O5–H18", "O9–H20", "O11–H20"], "free_energy_at_25_C_kJ_per_mol": {"ωB97M-V": 58.8, "PBE0-D3(BJ)": 59.7, "r²SCAN-D4": 49.2, "LC-ωPBE-D3(BJ)": 62.0, "CCSD(T)": 66.8, "ωB97M-V in C-PCM": 63.6}, "energy_without_thermal_terms_by_ωB97M-V_kJ_per_mol": -6.0, "centre": "Si6", "centre's_charge": 1.92, "centre's_neighbours": [{"atoms": "Si6–O5", "group": "O(Si), which leaves", "length_ang": 1.765, "bond_order": 0.52, "charge": -1.04, "hydrogen_bonds_accepted": 1}, {"atoms": "Si6–O7", "group": "OH", "length_ang": 1.678, "bond_order": 0.69, "charge": -0.9, "hydrogen_bonds_accepted": 1, "angle_from_the_leaving_atom": 90}, {"atoms": "Si6–O8", "group": "OH", "length_ang": 1.679, "bond_order": 0.69, "charge": -0.9, "hydrogen_bonds_accepted": 1, "angle_from_the_leaving_atom": 90}, {"atoms": "Si6–O9", "group": "OH", "length_ang": 1.711, "bond_order": 0.61, "charge": -0.81, "hydrogen_bonds_accepted": 1, "angle_from_the_leaving_atom": 88}, {"atoms": "Si6–F10", "group": "F", "length_ang": 1.722, "bond_order": 0.5, "charge": -0.65, "hydrogen_bonds_accepted": 0, "angle_from_the_leaving_atom": 176}], "other_changing_bonds": [{"atoms": "O5–H18", "length_ang": 1.737, "bond_order": 0.1}, {"atoms": "O9–H20", "length_ang": 1.345, "bond_order": 0.29}, {"atoms": "O11–H20", "length_ang": 1.102, "bond_order": 0.53}]}, {"point": "intermediate 3", "what": "an adduct", "molecules": "Si₂H₇O₇F + H₂O", "free_energy_at_25_C_kJ_per_mol": {"ωB97M-V": 33.0, "PBE0-D3(BJ)": 39.1, "r²SCAN-D4": 31.1, "LC-ωPBE-D3(BJ)": 38.1, "CCSD(T)": 39.2, "ωB97M-V in C-PCM": 35.1}, "energy_without_thermal_terms_by_ωB97M-V_kJ_per_mol": -21.8, "centre": "Si6", "centre's_charge": 1.94, "centre's_neighbours": [{"atoms": "Si6–O5", "group": "OH(Si), which leaves", "length_ang": 1.992, "bond_order": 0.32, "charge": -0.86, "hydrogen_bonds_accepted": 0}, {"atoms": "Si6–O7", "group": "OH", "length_ang": 1.656, "bond_order": 0.72, "charge": -0.92, "hydrogen_bonds_accepted": 0, "angle_from_the_leaving_atom": 85}, {"atoms": "Si6–O8", "group": "OH", "length_ang": 1.654, "bond_order": 0.73, "charge": -0.92, "hydrogen_bonds_accepted": 0, "angle_from_the_leaving_atom": 88}, {"atoms": "Si6–O9", "group": "OH", "length_ang": 1.664, "bond_order": 0.69, "charge": -0.9, "hydrogen_bonds_accepted": 0, "angle_from_the_leaving_atom": 82}, {"atoms": "Si6–F10", "group": "F", "length_ang": 1.674, "bond_order": 0.54, "charge": -0.63, "hydrogen_bonds_accepted": 0, "angle_from_the_leaving_atom": 177}]}, {"point": "saddle 4", "what": "Between the two ends of its descents, Si6–O5 breaks.", "unstable_mode_per_cm": "127i", "that_mode_mostly_changes": ["O5–Si6"], "free_energy_at_25_C_kJ_per_mol": {"ωB97M-V": 31.1, "PBE0-D3(BJ)": 38.2, "r²SCAN-D4": 30.5, "LC-ωPBE-D3(BJ)": 38.4, "CCSD(T)": 37.2, "ωB97M-V in C-PCM": 31.7}, "energy_without_thermal_terms_by_ωB97M-V_kJ_per_mol": -19.4, "note": "By ωB97M-V, with the thermal terms, it lies under a neighbouring minimum, and so is no barrier from that side.", "centre": "Si6", "centre's_charge": 1.96, "centre's_neighbours": [{"atoms": "Si6–O5", "group": "OH(Si), which leaves", "length_ang": 2.222, "bond_order": 0.21, "charge": -0.88, "hydrogen_bonds_accepted": 0}, {"atoms": "Si6–O7", "group": "OH", "length_ang": 1.644, "bond_order": 0.74, "charge": -0.92, "hydrogen_bonds_accepted": 0, "angle_from_the_leaving_atom": 81}, {"atoms": "Si6–O8", "group": "OH", "length_ang": 1.641, "bond_order": 0.75, "charge": -0.91, "hydrogen_bonds_accepted": 0, "angle_from_the_leaving_atom": 84}, {"atoms": "Si6–O9", "group": "OH", "length_ang": 1.651, "bond_order": 0.71, "charge": -0.89, "hydrogen_bonds_accepted": 0, "angle_from_the_leaving_atom": 79}, {"atoms": "Si6–F10", "group": "F", "length_ang": 1.649, "bond_order": 0.57, "charge": -0.62, "hydrogen_bonds_accepted": 0, "angle_from_the_leaving_atom": 179}]}, {"point": "the products' complex", "molecules": "SiH₄O₄ + SiH₃O₃F + H₂O", "free_energy_at_25_C_kJ_per_mol": {"ωB97M-V": 7.1, "PBE0-D3(BJ)": 4.5, "r²SCAN-D4": 0.5, "LC-ωPBE-D3(BJ)": 13.2, "CCSD(T)": 7.6, "ωB97M-V in C-PCM": 8.8}, "energy_without_thermal_terms_by_ωB97M-V_kJ_per_mol": -50.0, "centre": "Si6", "centre's_charge": 2.01, "centre's_neighbours": [{"atoms": "Si6–O5", "group": "OH(Si), which leaves", "length_ang": 3.76, "bond_order": 0, "charge": -0.93, "hydrogen_bonds_accepted": 0}, {"atoms": "Si6–O7", "group": "OH", "length_ang": 1.627, "bond_order": 0.76, "charge": -0.91, "hydrogen_bonds_accepted": 1}, {"atoms": "Si6–O8", "group": "OH", "length_ang": 1.614, "bond_order": 0.79, "charge": -0.93, "hydrogen_bonds_accepted": 0}, {"atoms": "Si6–O9", "group": "OH", "length_ang": 1.624, "bond_order": 0.77, "charge": -0.91, "hydrogen_bonds_accepted": 0}, {"atoms": "Si6–F10", "group": "F", "length_ang": 1.61, "bond_order": 0.62, "charge": -0.59, "hydrogen_bonds_accepted": 0}]}], "barrier": {"at_25_C_kJ_per_mol": {"ωB97M-V": 65.9, "PBE0-D3(BJ)": 67.9, "r²SCAN-D4": 57.6, "LC-ωPBE-D3(BJ)": 70.1, "CCSD(T)": 77.7, "ωB97M-V in C-PCM": 72.6}, "range_over_the_methods_kJ_per_mol": 20.1, "that_range_as_percent_of_ωB97M-V's_barrier": 30, "by_ωB97M-V_it_runs": "from the separate reactants to saddle 1", "its_parts_by_ωB97M-V_kJ_per_mol": {"energy_in_a_vacuum": -18.7, "the_continuum": 26.3, "zero_point_energy": 8.9, "thermal_enthalpy": -4.4, "minus_T_times_entropy": 53.9}, "the_same_rise_by_the_structures'_B3LYP-D4_kJ_per_mol": 75.3}, "rates": [{"celsius": 25, "barrier_by_ωB97M-V_kJ_per_mol": 65.9, "log10_of_the_rate_per_second_with_1_mol_per_L_of_etchant": {"ωB97M-V": 1.2, "PBE0-D3(BJ)": 0.9, "r²SCAN-D4": 2.7, "LC-ωPBE-D3(BJ)": 0.5, "CCSD(T)": -0.8, "ωB97M-V in C-PCM": 0.1}, "log10_of_the_dilute_rate_constant_from_the_separate_reactants_by_ωB97M-V_L_per_mol_s": 1.2}, {"celsius": 80, "barrier_by_ωB97M-V_kJ_per_mol": 76.0, "log10_of_the_rate_per_second_with_1_mol_per_L_of_etchant": {"ωB97M-V": 1.6, "PBE0-D3(BJ)": 1.3, "r²SCAN-D4": 2.9, "LC-ωPBE-D3(BJ)": 1.0, "CCSD(T)": -0.1, "ωB97M-V in C-PCM": 0.6}}], "another_path": {"mechanism": "associative: the centre takes a new group, and the bond breaks afterwards", "points": ["the reactants' complex", {"point": "saddle 5", "what": "Between the two ends of its descents, Si6–F10 forms, H18 moves from F10 to O11 and H20 moves from O11 to O7.", "unstable_mode_per_cm": "195i", "that_mode_mostly_changes": ["F10–H18", "Si6–F10"], "free_energy_at_25_C_kJ_per_mol": {"ωB97M-V": 73.0, "PBE0-D3(BJ)": 74.7, "r²SCAN-D4": 64.1, "LC-ωPBE-D3(BJ)": 77.2, "CCSD(T)": 82.1, "ωB97M-V in C-PCM": 79.3}, "energy_without_thermal_terms_by_ωB97M-V_kJ_per_mol": 14.0, "centre": "Si6", "centre's_charge": 1.91, "centre's_neighbours": [{"atoms": "Si6–O5", "group": "O(Si), which leaves", "length_ang": 1.687, "bond_order": 0.61, "charge": -1.04, "hydrogen_bonds_accepted": 0}, {"atoms": "Si6–O7", "group": "OH", "length_ang": 1.68, "bond_order": 0.67, "charge": -0.87, "hydrogen_bonds_accepted": 1, "angle_from_the_leaving_atom": 98}, {"atoms": "Si6–O8", "group": "OH", "length_ang": 1.655, "bond_order": 0.73, "charge": -0.92, "hydrogen_bonds_accepted": 0, "angle_from_the_leaving_atom": 96}, {"atoms": "Si6–O9", "group": "OH", "length_ang": 1.654, "bond_order": 0.73, "charge": -0.92, "hydrogen_bonds_accepted": 0, "angle_from_the_leaving_atom": 96}, {"atoms": "Si6–F10", "group": "F", "length_ang": 2.05, "bond_order": 0.28, "charge": -0.62, "hydrogen_bonds_accepted": 1, "angle_from_the_leaving_atom": 178}], "other_changing_bonds": [{"atoms": "F10–H18", "length_ang": 1.365, "bond_order": 0.23}, {"atoms": "O11–H18", "length_ang": 1.063, "bond_order": 0.58}, {"atoms": "O11–H20", "length_ang": 1.024, "bond_order": 0.65}]}, "intermediate 2", "saddle 3", "intermediate 3", "saddle 4", "the products' complex"], "barrier_at_25_C_kJ_per_mol": {"ωB97M-V": 73.0, "PBE0-D3(BJ)": 74.7, "r²SCAN-D4": 64.1, "LC-ωPBE-D3(BJ)": 77.2, "CCSD(T)": 82.1, "ωB97M-V in C-PCM": 79.3}}, "net_reaction": {"about": "That bond's reaction with the neutral reagent, between separate molecules in the continuum with no explicit water, each at 1 mol/L but for water, which is pure. Against eight measured equilibria, ωB97M-V's net reactions are 28 kJ/mol (109%) too favourable for the four in which HF replaces a borate's OH, and 6 (47%) off on average for the rest. Against the NBS tables (Wagman et al., J. Phys. Chem. Ref. Data 11, Suppl. 2, 1982), ωB97M-V in SMD hydrates a lone HF 14 kJ/mol (43%) too weakly, and a water 4 kJ/mol (16%) too strongly, which by itself makes the side with HF too high.", "smiles": "F + O[Si](O)(O)O[Si](O)(O)O >> O[Si](O)(O)F + O[Si](O)(O)O", "free_energy_at_25_C_kJ_per_mol": {"ωB97M-V": -34.1, "PBE0-D3(BJ)": -32.7, "r²SCAN-D4": -37.0, "LC-ωPBE-D3(BJ)": -31.2, "CCSD(T)": -33.4, "ωB97M-V in C-PCM": -30.8}, "energy_without_thermal_terms_by_ωB97M-V_kJ_per_mol": -21.6}, "other_saddles_or_held_points": {"about": "These are the structures' own B3LYP-D4 energies, with no thermal terms, above the reactants' complex. None is on the paths above.", "list": [{"between": ["the products' complex", "intermediate 2"], "is_a_saddle": true, "energy_kJ_per_mol": 54.4, "changing_bonds_ang": ["O–Si 1.85", "O–H 1.35", "O–H 1.73", "O–H 1.10"]}, {"between": ["the reactants' complex", "intermediate 3"], "is_a_saddle": true, "energy_kJ_per_mol": 77.8, "changing_bonds_ang": ["O–H 1.80", "Si–F 1.94", "F–H 1.36", "O–H 1.06"]}]}, "starts_in_the_search": 9837, "series": ["Si–OSi(OH)₃, with OH or F on the centre, in which what changes is the number of F groups on the centre", "Si(OH)–OSi(OH)₃, with OH or OSi(OH)₃ on the centre, in which what changes is the number of OSi(OH)₃ groups on the centre", "Si(OH)₃ bound to another Si through O, in which what changes is the group that leaves", "Si(OH)₃ bound to a glass's dopant through O, in which what changes is the group that leaves", "Si–OSi(OH)₃, with OH or CH₃ on the centre, in which what changes is the number of CH₃ groups on the centre", "M(OH)₃–OM(OH)₃, in which what changes is the element M", "M(OH)₃–OSi(OH)₃, in which what changes is the element M", "Si(OH)₃–OSi(OH)₃ with each etchant"], "structures_ang": {"the separate cluster": ["O -1.557 0.473 2.389", "Si -0.546 -0.387 1.442", "O -1.241 -1.705 0.764", "O 0.661 -0.760 2.476", "O -0.027 0.503 0.187", "Si 0.542 0.548 -1.333", "O -0.601 0.223 -2.450", "O 1.672 -0.627 -1.416", "O 1.112 2.045 -1.658", "H -2.380 0.815 2.008", "H -1.608 -2.391 1.341", "H 1.400 -1.299 2.157", "H -1.300 0.872 -2.620", "H 2.145 -0.771 -2.250", "H 1.728 2.463 -1.038"], "the reactants' complex": ["O 1.937 -0.113 1.147", "Si 0.391 -0.422 1.507", "O -0.052 -1.976 1.111", "O 0.284 -0.183 3.112", "O -0.656 0.476 0.667", "Si -1.287 1.170 -0.669", "O -0.088 1.719 -1.622", "O -2.280 0.105 -1.402", "O -2.259 2.426 -0.292", "F -1.669 -2.514 -0.682", "O 2.324 0.427 -1.483", "H 2.170 0.049 0.198", "H 0.439 -2.730 1.475", "H -0.538 -0.407 3.573", "H 0.783 1.252 -1.632", "H -2.135 -0.849 -1.244", "H -1.850 3.273 -0.057", "H -1.019 -2.348 0.043", "H 2.421 -0.349 -2.060", "H 3.084 0.995 -1.690"], "saddle 1": ["O 1.115 -1.498 1.740", "Si 1.237 0.026 1.160", "O 1.877 1.017 2.283", "O 2.229 0.136 -0.153", "O -0.202 0.508 0.602", "Si -1.508 -0.244 -0.098", "O -1.162 -1.237 -1.378", "O -1.746 -1.496 1.026", "O -2.953 0.522 0.089", "F -1.213 1.194 -1.562", "O 1.050 1.261 -2.245", "H 0.222 -1.886 1.640", "H 1.584 0.943 3.204", "H 3.192 0.064 -0.072", "H -1.233 -2.178 -1.158", "H -2.145 -1.237 1.870", "H -3.072 1.319 -0.447", "H -0.036 1.232 -1.944", "H 1.172 0.718 -3.044", "H 1.591 0.835 -1.512"], "intermediate 1": ["O 0.644 -2.743 1.314", "Si 0.101 -1.674 0.200", "O -1.548 -1.689 0.379", "O 0.565 -2.162 -1.294", "O 0.538 -0.155 0.456", "Si 0.989 1.289 -0.396", "O -0.589 1.915 -0.082", "O 2.229 1.637 0.669", "O 1.253 0.423 -1.816", "F 1.324 2.765 -1.212", "O -2.497 0.709 0.790", "H 1.567 -3.034 1.263", "H -2.046 -2.520 0.391", "H 0.865 -1.385 -1.820", "H -0.788 2.793 -0.443", "H 2.333 0.956 1.349", "H 1.513 0.959 -2.578", "H -2.599 0.881 1.742", "H -1.599 1.301 0.400", "H -2.257 -0.265 0.688"], "saddle 2": ["O 1.835 0.819 1.625", "Si 1.771 0.159 0.125", "O 1.707 1.310 -1.065", "O 3.160 -0.658 -0.166", "O 0.432 -0.698 -0.056", "Si -1.132 -0.924 0.625", "O -0.736 -0.014 1.984", "O -0.956 -2.583 0.588", "O -1.805 -0.121 -0.752", "F -2.763 -1.082 1.202", "O -0.593 1.258 -2.325", "H 0.962 0.720 2.070", "H 2.464 1.887 -1.251", "H 3.496 -1.255 0.519", "H -1.456 0.108 2.620", "H -1.740 -3.060 0.896", "H -2.767 0.007 -0.754", "H -1.006 2.138 -2.378", "H 0.323 1.385 -1.928", "H -1.195 0.603 -1.579"], "intermediate 2": ["O 2.267 0.171 2.216", "Si 1.059 -0.554 1.387", "O 1.609 -1.677 0.321", "O 0.139 -1.349 2.476", "O 0.260 0.515 0.490", "Si -1.179 1.056 -0.105", "O -0.310 1.020 -1.832", "O -2.236 -0.063 -0.728", "O -1.356 2.675 -0.410", "F -1.942 1.123 1.405", "O 0.901 -1.233 -2.310", "H 2.857 0.782 1.749", "H 2.183 -2.397 0.622", "H -0.242 -0.859 3.221", "H -0.862 1.278 -2.589", "H -2.927 -0.337 -0.107", "H -1.837 3.153 0.282", "H 0.133 0.136 -2.068", "H 1.192 -1.511 -1.411", "H 0.291 -1.926 -2.607"], "saddle 3": ["O -2.441 -1.370 -1.400", "Si -0.964 -0.676 -1.476", "O 0.116 -1.775 -2.048", "O -1.165 0.603 -2.486", "O -0.438 -0.143 -0.031", "Si 1.087 0.671 0.326", "O 0.700 1.891 -0.760", "O 1.943 -0.670 -0.209", "O 0.581 0.776 1.957", "F 2.543 1.474 0.778", "O -1.597 -0.197 2.283", "H -2.507 -2.285 -1.088", "H 0.982 -1.681 -1.598", "H -0.599 1.353 -2.216", "H 1.382 2.571 -0.860", "H 2.906 -0.568 -0.187", "H 1.177 1.204 2.589", "H -1.513 -0.407 1.307", "H -1.591 -1.044 2.767", "H -0.602 0.273 2.355"], "intermediate 3": ["O 0.393 -1.765 -1.951", "Si -0.400 -1.560 -0.540", "O -0.126 -2.858 0.400", "O -2.025 -1.509 -0.652", "O 0.191 -0.200 0.228", "Si 0.118 1.656 -0.489", "O -0.646 2.010 0.938", "O 1.770 1.654 -0.536", "O -0.731 0.901 -1.705", "F 0.004 3.195 -1.139", "O 0.835 -0.338 2.706", "H 0.382 -1.008 -2.558", "H 0.779 -3.181 0.518", "H -2.391 -0.713 -1.067", "H -0.866 2.947 1.047", "H 2.202 0.837 -0.251", "H -1.017 1.461 -2.441", "H 0.119 -0.003 3.271", "H 0.430 -0.271 1.222", "H 0.978 -1.253 2.998"], "saddle 4": ["O 0.354 -1.736 -1.999", "Si -0.330 -1.600 -0.521", "O -0.027 -2.967 0.313", "O -1.963 -1.534 -0.534", "O 0.325 -0.286 0.238", "Si 0.153 1.775 -0.574", "O -0.522 2.037 0.902", "O 1.788 1.674 -0.683", "O -0.749 0.936 -1.673", "F 0.018 3.288 -1.215", "O 0.673 -0.336 2.828", "H 0.301 -0.941 -2.555", "H 0.885 -3.286 0.383", "H -2.340 -0.717 -0.897", "H -0.756 2.959 1.087", "H 2.174 0.837 -0.388", "H -1.107 1.444 -2.417", "H -0.106 0.004 3.298", "H 0.439 -0.311 1.241", "H 0.792 -1.238 3.166"], "the products' complex": ["O -1.027 -2.132 -0.811", "Si -0.479 -1.976 0.712", "O -0.763 -3.431 1.390", "O -1.260 -0.755 1.515", "O 1.107 -1.610 0.815", "Si 0.852 2.126 0.477", "O 1.321 0.870 -0.445", "O -0.493 1.842 1.323", "O 0.598 3.516 -0.325", "F 2.094 2.329 1.481", "O -0.252 -0.028 -2.415", "H -0.815 -1.410 -1.449", "H -0.590 -3.553 2.335", "H -2.230 -0.772 1.542", "H 0.776 0.616 -1.239", "H -0.788 0.905 1.450", "H 1.318 3.919 -0.833", "H 0.202 -0.270 -3.239", "H -0.962 0.579 -2.683", "H 1.389 -0.766 0.400"], "saddle 5": ["O 3.369 -0.935 0.985", "Si 2.438 0.113 0.145", "O 3.527 0.760 -0.888", "O 1.741 1.248 1.120", "O 1.189 -0.573 -0.590", "Si -0.494 -0.614 -0.703", "O -0.847 0.568 0.438", "O -0.651 -2.196 -0.245", "O -0.565 -0.187 -2.300", "F -2.534 -0.705 -0.876", "O -3.312 0.872 0.726", "H 2.955 -1.461 1.686", "H 3.216 1.393 -1.552", "H 2.275 1.812 1.698", "H -0.065 0.990 0.852", "H -1.567 -2.510 -0.241", "H -1.466 -0.145 -2.651", "H -3.201 0.114 -0.011", "H -3.704 0.482 1.529", "H -2.304 0.973 0.878"]}, "run_times": ["search by a learned potential (OrbMol-v2) plus a model of solvation, 2 runs (15 to 20 atoms): 152 to 924 s each on 16 vCPUs (AMD EPYC, Intel Xeon).", "convergence of saddles, with the descents to their ends, by B3LYP-D4 in C-PCM water, in PySCF, 8 runs (20 atoms): 364 to 614 s each on 8 vCPUs (AMD EPYC, Intel Xeon).", "relaxation of the lowest candidates by B3LYP-D4 in C-PCM water, in PySCF, 7 runs (15 to 20 atoms): 82 to 581 s each on 8 vCPUs (AMD EPYC, Intel Xeon).", "vibrations by B3LYP-D4 in C-PCM water, in PySCF, 11 runs (15 to 20 atoms): 172 to 703 s each on 16 vCPUs (AMD EPYC, Intel Xeon).", "def2-TZVPD single points in PySCF, in four functionals in SMD water, and in ωB97M-V also in C-PCM and a vacuum, 18 runs (2 to 20 atoms): 11 to 872 s each on 4 vCPUs (AMD EPYC, Intel Xeon).", "search by a learned potential (OrbMol-v2) plus a model of solvation, 4 runs (2 to 9 atoms): 11 to 243 s each on 4 vCPUs (AMD EPYC).", "relaxation of the lowest candidates by B3LYP-D4 in C-PCM water, in PySCF, 4 runs (2 to 9 atoms): 12 to 61 s each on 4 vCPUs (AMD EPYC).", "vibrations by B3LYP-D4 in C-PCM water, in PySCF, 4 runs (2 to 9 atoms): 7 to 67 s each on 4 vCPUs (AMD EPYC)."]}